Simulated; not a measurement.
{"step": "MoOCl4* → MoCl4* + O*", "covered_by": "O*, 12 in the cell, or 10.8 a nm²", "face": "Mo(321)", "about": "Part of a network of reactions for the thermal atomic layer deposition of Mo on itself. The slab was cut from the crystal at rev-vdW-DF2's lattice (a = 3.149 Å), and is 8.2 Å thick, with its lowest 45% of atoms held. It has narrow (110) terraces, between close-packed steps. In rev-vdW-DF2's tests of this slab with Cl, CO and an adatom, a finer k-mesh than the energies' moved an energy of adsorption by up to 0.02 eV (0.9%), a wider cell (where the site was the same) by 0.010 eV (0.5%), and more held layers by 0.007 eV (0.4%), where the percentages are of those energies' mean size.", "method": "Plane-wave PAW DFT in our DFT code. rev-vdW-DF2 made the structures and vibrations, from starts that learned potentials proposed, and r²SCAN+rVV10, optB88-vdW and RPBE are single points on those structures. optB88-vdW is close kin to rev-vdW-DF2, so their agreement shows little. RPBE has no dispersion, so it binds large fragments too weakly, to the slab and to each other. A star marks what is adsorbed. Energies are electronic, with no zero-point energy unless they say so. PET-MAD ran with D3 dispersion. The slab is Mo66, with its lowest 30 atoms held, in a cell of 1.11 nm² by 25 Å, with a dipole correction. Its k-mesh is 2×2 shifted for structures and 3×3 for energies, which are extrapolated from a Gaussian smearing of 0.2 eV. Each energy had a search for lower electronic states. rev-vdW-DF2's also tested for a magnet, and the other methods have spin only where it found one. In a bond or a structure the slab's atoms are marked (s) and the layer's (l), and z is from the slab's highest atom under the layer alone. Atoms count as bonded within 1.22 times the sum of their covalent radii plus 0.1 Å, and hollows of different stacking aren't told apart. Wavenumbers are with the slab held still, so by the reduced mass the stretch of a bond to one of its atoms is too low, by up to about half where that atom is much the lighter. The layer is held still too, so the stretch of a heavy atom's bond to one of its light atoms can be several times too low. The layer's copies are spectators, and whatever the equation names is added to them. Every structure has that same count, which stay whole on the slab but are arranged anew, and its energy is taken against the layer alone, as its own search arranged it, which needn't be the lowest way. What is added can squeeze the spectators into the rest of a small cell, which can cost more than on a wide face at this coverage. Only a metal atom that is added, bare or in a complex, may bond to spectators, and not if one of its ligands is their like. Any other bond to one counts as another species, and so as another step. Whether such a layer would form, or last at a process's temperature, isn't tested here. Each reactant and product is at its lowest found, in a cell of its own with the whole layer. But MoOCl4* was sought by landing the free molecule, so a lower form may lie behind a barrier. A path may pass through such a form, and the values still count from the given one.", "the_layer_alone_in_rev-vdW-DF2": {"copies_by_their_bonds": {"O to 3 Mo": 12}}, "search": "The learned potential PET-MAD began 36 scans and 80 guesses with the bonds half made, tried tops in 32 further arrangements of the spectators, and refined the lowest. DFT tried 2 of its lowest paths, and a lower one may exist. Moves between sites, of the spectators too, are taken to be faster than the step.", "known_errors": ["Against 15 barriers of small molecules on Ru, Rh, Ir and NiAl, derived from measurements (three are those of functionals that match molecular beams, one of them RPBE), the mean absolute error was 0.41 eV (46% of the mean size) in rev-vdW-DF2, 0.50 (55%) in r²SCAN+rVV10, 0.35 (39%) in optB88-vdW and 0.16 (18%) in RPBE. On average rev-vdW-DF2 put the 7 from the gas 0.56 eV (77%) too low, the 5 splittings on the surface 0.29 eV (31%) too low and the 3 recombinations 0.28 eV (22%) too high. In rev-vdW-DF2, 29 differences between them of over 0.2 eV (0.87 on average) were 58% off, and 86% had the right sign. So rev-vdW-DF2 missed our pass mark (0.2 eV and 25%, with differences under 50% off and 85% right in sign). RPBE met it. Trends between faces are barely tested. No measured case had a halogen, a precursor or a large ligand, or was on Mo or a silicide.", "In all 26 whole reactions that were checked against tabulated enthalpies (of metal halides, carbonyls and RuO₄), all four methods put the way from the gaseous precursor to the film too far uphill, by a mean 1.6 to 1.9 eV a molecule (47% to 57% of the mean size). Their spread doesn't show this error, and how it's shared among the steps is unknown.", "That check is of clean faces. Among spectators only two values were checked, water's binding among O on Ru and CO's barrier to burning among O on Rh (with 0.44 of a layer, against the measured 0.5), and the mean absolute error was 0.18 eV (20% of the mean size) in rev-vdW-DF2, 0.33 (37%) in r²SCAN+rVV10, 0.18 (21%) in optB88-vdW and 0.27 (30%) in RPBE. These are too few for a pass.", "A lower arrangement may exist. A fragment that is no step's reactant has seldom had such a start.", "Of 161 random states and tops on covered faces, a search twice as long from another seed found one lower by over 0.1 eV for 29 (18%), by 1.12 eV at most, and only a higher one for 25. It found one for 1 of the 2 that had none.", "In 14 random cases with no spin in the narrower cells, VASP's r²SCAN+rVV10 gave the saddles' heights over their two ends within 0.008 eV of this program's on average (1.0% of their mean size), and 0.04 eV at worst."], "outcome": "On the lowest proposed path DFT found no saddle, and its start relaxed straight to the products. The top is no stationary point: DFT relaxed it with its reacting coordinates held where PET-MAD's path was highest, and with springs on any other bond within the adsorbate that was about to part.", "top_above_the_reactants_eV": {"covered": {"rev-vdW-DF2": 0.58, "r²SCAN+rVV10": 0.57, "optB88-vdW": 0.63, "RPBE": 0.54, "range": "0.09 eV, 16% of their mean size (0.06 eV without RPBE)"}}, "top_above_the_free_molecule_eV": {"covered": {"rev-vdW-DF2": -2.79, "r²SCAN+rVV10": -3.29, "optB88-vdW": -2.71, "RPBE": -0.31, "range": "2.98 eV, 131% of their mean size (0.58 eV without RPBE)", "signs": "agree"}}, "rates": {"about": "By transition-state theory, at kT/h over the highest in free energy of the top and the two sides, with no tunnelling, diffusion or count of equivalent paths. Where two fragments meet, a constant is per site, and is to be multiplied by both coverages. The adsorbate's atoms vibrate harmonically on a rigid slab, with imaginary modes and those under 50 cm⁻¹ raised to that, which understates the entropy of what is loosely bound. They leave out the layer's own vibrations and the entropy of its arrangements. The products apart have no energy here, so no rise to them is counted.", "°C": [200, 300, 400], "forward": {"rev-vdW-DF2_zero_point_change_to_the_top_eV": -0.01, "rev-vdW-DF2_prefactor_over_the_top_at_300_°C_per_s": "2.9e+12", "log10_rate_constant_per_s": {"rev-vdW-DF2": [6.3, 7.4, 8.2], "r²SCAN+rVV10": [6.5, 7.5, 8.3], "optB88-vdW": [5.8, 6.9, 7.8], "RPBE": [6.7, 7.7, 8.4], "range": [0.9, 0.8, 0.6], "range_without_RPBE": [0.7, 0.6, 0.5]}}, "from_the_gas": {"about": "Of an ideal gas that is trapped at every collision, and then either leaves or takes this step, on 15 sites a nm². It assumes a free way to where the path begins, which may be a ready hole in the layer, so the real chance may be orders of magnitude lower.", "collisions_per_site_and_s_at_10_Pa": [5100.0, 4600.0, 4300.0], "log10_chance_per_collision_if_the_way_in_is_free": {"rev-vdW-DF2": [0.0, 0.0, 0.0], "r²SCAN+rVV10": [0.0, 0.0, 0.0], "optB88-vdW": [0.0, 0.0, 0.0], "RPBE": [-4.3, -4.7, -4.9], "range": [4.3, 4.7, 4.9], "range_without_RPBE": [0.0, 0.0, 0.0]}}}, "in_rev-vdW-DF2": {"apart": {"MoOCl4*": "Mo to 4 Mo; Cl to 2 Mo (×2); Cl to 3 Mo; O to 3 Mo", "MoCl4*": "Mo to 4 Mo; Cl to 2 Mo (×2); Cl to 1 Mo"}, "along_the_path": {"top": {"eV_against_the_top_on_the_structures_mesh": 0.0, "parting_Mo1–O6_Å": 2.68, "bonded": "Mo to 4 Mo; Cl to 2 Mo (×2); Cl to 4 Mo; O to 3 Mo"}, "after": {"eV_against_the_top_on_the_structures_mesh": -0.04, "parting_Mo1–O6_Å": 2.9, "bonded": "Mo to 4 Mo; Cl to 2 Mo (×2); Cl to 4 Mo; O to 3 Mo"}}, "at_the_top": {"bonds_to_the_slab_Å": {"Mo1–Mo(s)": [2.65, 2.77, 2.84, 2.99], "Cl2–Mo(s)": [2.46, 2.55], "Cl3–Mo(s)": [2.54, 2.56], "Cl5–Mo(s)": [2.48, 2.59, 2.72, 2.92], "O6–Mo(s)": [2.02, 2.03, 2.06]}, "own_bonds_Å": {"Mo1–Cl2": 2.47, "Mo1–Cl3": 2.52, "Mo1–Cl4": 2.36, "Mo1–Cl5": 2.39}, "bader_charge_e": -1.91, "bader_charges_e": {"Mo1": 1.0, "Cl2": -0.43, "Cl3": -0.44, "Cl4": -0.48, "Cl5": -0.53, "O6": -1.03}, "work_function_eV": {"the_layer_alone": 5.36, "with_it": 6.4}, "wavenumbers_cm-1": "52 83 94 130 147 165 176 193 227 234 240 248 280 314 340 381 462 527", "to_the_nearest_spectators_Å": ["O6–O(l) 2.74", "Cl5–O(l) 2.82", "Cl5–O(l) 2.91"], "structure_Å": "Mo1 0.00 0.00 0.90; Cl2 -0.11 -2.24 1.95; Cl3 2.48 0.01 1.34; Cl4 -0.13 0.69 3.16; Cl5 -1.80 1.55 0.64; O6 1.13 2.40 0.56; Mo(s) 0.77 -1.33 -1.66; Mo(s) -1.17 0.49 -1.64; Mo(s) 1.81 1.13 -0.87; Mo(s) -1.51 -1.96 -0.05; Mo(s) 0.59 -3.77 0.04; Mo(s) 3.63 -0.78 -0.77; Mo(s) -3.19 2.30 -1.81; Mo(s) -0.15 3.07 -0.89; Mo(s) -3.53 -0.14 0.07; Mo(s) 2.61 3.67 0.04; O(l) 1.85 4.91 1.40; O(l) -4.41 0.88 1.49; O(l) -0.84 4.29 0.56"}}, "notes": ["The clean face's top is no saddle."], "doubts": ["The barrier to getting through the layer from the gas has no estimate here, and may be what limits this step.", "Some of these results are doubtful; see the notes after them."], "notes_on_the_results": {"doubts": ["On PET-MAD 10 of 56 starts of MoOCl4* broke up, so it may split where it reaches the slab, as most of those starts put it in a ready hole in the layer. Its state is only the lowest that stayed whole.", "On PET-MAD 50 of 64 starts of MoOCl4* on the clean face broke up, so it may split as it lands. Its state is only the lowest that stayed whole.", "On PET-MAD 11 of 56 starts of MoCl4* broke up, so it may split where it reaches the slab, as most of those starts put it in a ready hole in the layer. Its state is only the lowest that stayed whole.", "In rev-vdW-DF2 1 of 5 starts of MoCl4* on the clean face didn't stay as they were. The lowest of those became MoCl2* + 2 Cl*, 1.58 eV below the given state, which may be short-lived.", "On PET-MAD 82 of 112 starts of MoCl4* on the clean face broke up, so it may split as it lands. Its state is only the lowest that stayed whole."]}, "run_times": ["a search for a fragment's layers with the learned potential PET-MAD (92 atoms): 1,956 s on 16 vCPUs (AMD EPYC).", "anneals by molecular dynamics, and relaxations with a learned potential, and not DFT (78 atoms): 146 s on one shared H100.", "relaxations with a learned potential, and not DFT (78 atoms): 1 s on one shared H100.", "rev-vdW-DF2 relaxation of a slab in our DFT code, 5 runs (78 atoms): 87 to 190 s each on 16 vCPUs (AMD EPYC).", "rev-vdW-DF2 single point on a slab in our DFT code, with a search for lower electronic states, 3 runs (78 to 84 atoms): 26 to 566 s each on 16 vCPUs (AMD EPYC, Intel Xeon).", "a search for a fragment's poses with the learned potential PET-MAD (72 atoms): 441 s on 16 vCPUs (AMD EPYC).", "a search for a step's saddles with the learned potential PET-MAD, 2 runs (72 to 84 atoms): 1,822 to 2,501 s each on 16 vCPUs (AMD EPYC).", "a search for a fragment's poses among spectators with the learned potential PET-MAD (84 atoms): 670 s on 16 vCPUs (AMD EPYC).", "rev-vdW-DF2 search for a saddle and its ends in our DFT code, with the learned potential PET-MAD choosing the steps (84 atoms): 800 s on 16 vCPUs (Intel Xeon).", "r²SCAN+rVV10 single point on a slab in our DFT code, with a search for lower electronic states, 2 runs (78 to 84 atoms): 300 to 632 s each on 16 vCPUs (AMD EPYC, Intel Xeon).", "optB88-vdW single point on a slab in our DFT code, with a search for lower electronic states, 2 runs (78 to 84 atoms): 74 to 76 s each on 16 vCPUs (AMD EPYC, Intel Xeon).", "RPBE single point on a slab in our DFT code, with a search for lower electronic states, 2 runs (78 to 84 atoms): 48 to 58 s each on 16 vCPUs (AMD EPYC).", "rev-vdW-DF2 force constants of an adsorbate by finite differences in our DFT code (84 atoms): 1,033 s on 16 vCPUs (Intel Xeon)."]}